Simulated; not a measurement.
{"formula": "C8H4O4Sn", "space_group": "C2", "property": "surface energy and band edges", "of": {"face": "(2 0 -1)", "termination": "H (out of HC), with HO (out of HCO) at 0.45 Å, C at 0.99 Å, C (out of HCO) at 1.26 Å, C (out of HC) at 1.66 Å and C at 1.99 Å beneath it as cut"}, "method": {"name": "r²SCAN+rVV10 on a slab, with HSE06 for the band edges that are marked so", "program": "dft", "known_error": "In our tests on ten faces, ionisation energies were on average 0.4 eV off in HSE06 and 0.8 in r²SCAN, and up to 1.1 and 1.7 too low (MgO), and seven faces' affinities 0.3 and 0.4 eV off on average, and up to 0.9 and 1.2; the surface energy is untested."}, "notes": ["Layers, chains or molecules can stay where the learned potential left them, with forces under the limit, so the outer atoms' moves are unsure.", "The cut isn't flat, but goes round some atoms.", "The cut breaks 3.7 Sn–O (2.24 Å) bonds per nm², for the two new faces together.", "The slab is bare and stoichiometric. A learned potential (PET-OMat) chose its cut and starting positions, from which r²SCAN+rVV10 relaxed it, with its middle held. A reconstruction may have been missed.", "The values leave out spin–orbit coupling.", "The remaining notes are on the crystal's structure and ground state.", "The gap in r²SCAN+rVV10 is typically 20 to 30% too narrow, by our tests."], "structure": {"cell": {"a": 14.114, "b": 4.783, "c": 12.671, "beta": 118.56}, "sites": [["Sn", "4c", 0.1362, -0.0147, 0.045], ["H", "4c", 0.0849, 0.0389, 0.6417], ["H", "4c", 0.0999, 0.2273, 0.473], ["H", "4c", 0.2079, 0.6442, 0.296], ["H", "4c", 0.247, 0.0349, 0.4395], ["C", "4c", 0.0199, 0.3993, 0.1557], ["C", "4c", 0.02, 0.9506, 0.6536], ["C", "4c", 0.0401, 0.6277, 0.244], ["C", "4c", 0.0428, 0.739, 0.7377], ["C", "4c", 0.0839, 0.057, 0.4101], ["C", "4c", 0.1445, 0.7332, 0.3102], ["C", "4c", 0.1572, 0.6424, 0.8043], ["C", "4c", 0.1663, 0.9492, 0.3916], ["O", "4c", 0.0736, 0.2927, 0.8946], ["O", "4c", 0.0969, 0.3326, 0.1366], ["O", "4c", 0.1935, 0.4832, 0.7549], ["O", "4c", 0.2189, 0.742, 0.9101]], "relaxed_in": "r²SCAN+rVV10", "starting_structure": "a measured one from the Crystallography Open Database", "slab": {"atoms": 102, "thickness_A": 21.1, "surface_cell": {"a": 4.78, "b": 11.43, "gamma": 77.9}}}, "values": {"surface_energy_J_per_m2": 0.28, "ionisation_energy_eV": 6.26, "electron_affinity_eV": 3.62, "ionisation_energy_hse06_eV": 6.68, "electron_affinity_hse06_eV": 3.26, "gap_at_face_eV": 2.63, "tensile_surface_stress_averaged_over_directions_N_per_m": 0.2, "outer_atoms_move_out_from_slab_middle_A": {"H": -0.03}}, "ground_state": {"method": "r²SCAN+rVV10", "program": "dft", "energy_above_hull_meV_per_atom": 233, "magnetic_order": "none"}, "run_times": {"this_property": ["The learned potential PET-OMat, first guess at the structure, which DFT may not use (34 atoms): 17 s on 4 vCPUs (AMD EPYC).", "The learned potential PET-OMat, screening and relaxations of candidate slabs, 4 runs: from 2.9 min (at most 128 atoms, 1 face) to 12 min (at most 200 atoms, 3 faces) on 16 vCPUs, summing to 30 min.", "r²SCAN+rVV10 relaxation in a fixed cell, 6 runs (cell with vacuum): from 12 s (34 atoms, 16 k-points, 7 steps) to 58 s (68 atoms, 8 k-points, 18 steps) on 16 vCPUs (AMD EPYC), summing to 3.8 min.", "r²SCAN+rVV10 single point, 11 runs: from 9 s (34 atoms, 15 k-points, cell with vacuum) to 57 s (102 atoms, 10 k-points, cell with vacuum) on 16 vCPUs, summing to 3.4 min.", "r²SCAN+rVV10 single point (34 atoms, 9 k-points, cell with vacuum): 25 s on 4 vCPUs (Intel Xeon).", "r²SCAN+rVV10 single point with band energies, 4 runs: from 9 s (34 atoms, 30 k-points, bands at 1 k-point) to 71 s (102 atoms, 10 k-points, bands at 18 k-points, cell with vacuum) on 16 vCPUs (AMD EPYC), summing to 3.1 min.", "r²SCAN+rVV10 single point with band energies (34 atoms, 24 k-points, bands at 1 k-point): 31 s on 4 vCPUs (Intel Xeon).", "HSE06 single point with band energies (34 atoms, 30 k-points, bands at 2 k-points): 59 s on 16 vCPUs (AMD EPYC).", "HSE06 single point, 3 runs (cell with vacuum): from 25 s (34 atoms, 9 k-points) to 85 s (68 atoms, 9 k-points) on 16 vCPUs (AMD EPYC), summing to 3.0 min.", "Together these used 12 vCPU-hours.", "These runs were for 3 cuts of its faces together."]}}